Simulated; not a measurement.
{"stack_from_the_bottom_up": "MoSi2(110) | about 7.5 O atoms per nm² | MoSi2(110)", "subject": "The electrical resistance and the adhesion of a join that holds foreign atoms, such as an etch, a precursor or the air leaves, as at the floor of a via in a chip's wiring.", "series": ["Conductors on both sides of about 7.5 O atoms per nm² (what changes is the conductor)", "O between two crystals of MoSi2(110) (what changes is its amount)", "About 7.5 foreign atoms per nm² between two crystals of MoSi2(110) (what changes is their element)"], "method": {"structure": "Plane-wave PAW r²SCAN in our DFT code, at 0 K, with a smooth cutoff centred on 540 eV and no spin–orbit coupling. The slab has 134 atoms and 71 Å², with vacuum beyond it and a dipole correction. Its crystals share one plane lattice, at which each bulk was relaxed along the normal. Each lead's outer planes keep that bulk's spacing, and the upper ones move as one block. The rest was relaxed with 12 k-points in the plane and 0.2 eV of Gaussian smearing, without spin.", "search": "The learned potentials PET-MAD-XS and PET-MAD proposed forms, in 2,565 relaxations and short anneals. Those varied each crystal's translation and twin, the foreign atoms' places, those of a compound's unlike atoms, and the number of each lead's atoms at its face (by whole formula units), which come from or go to its bulk. The first, independent searches ended 0.00, 0.01, 0.11 and 0.19 J/m² over PET-MAD's lowest, and others went on from their forms, so a lower one may well exist. r²SCAN relaxed 13 forms, and the lowest that kept both leads' crystals whole is given, whose start PET-MAD had put 0.14 J/m² over its own. The faces, their orientation and the repeat were chosen, and the foreign atoms were kept at the join and from forming a gas's molecules, so their loss wasn't tried.", "resistance": "Landauer transmission at zero bias between two semi-infinite perfect crystals, from plane-wave PAW DFT in our DFT code, in r²SCAN, PBEsol and LAK (the meta-GGA of Lebeda, Aschebrock and Kümmel), all on one structure. The junction's potential comes from a slab of 254 atoms, with about 15 Å or more of each crystal, k-points that span 38 Å or more, a Gaussian smearing of 0.1 eV and no search for lower electronic states. Each crystal's potential comes from a bulk run of its own. The plane waves fade out smoothly around 540 eV in r²SCAN, 510 eV in PBEsol and 570 eV in LAK. The conductance per area, G, is averaged over the electrons' energies at 300 K, with the atoms at rest, and is summed over 710 inequivalent k-points in r²SCAN, which the program refined. With G₁ and G₂ the perfect crystals' ballistic conductances, the specific resistance is 1/G − (1/G₁ + 1/G₂)/2, a formula that takes the arriving electrons' directions to be randomised. 1 fΩ m² is 10⁻¹⁵ Ω m².", "adhesion": "The work of separation is the least that was found for a cut at the join, with the foreign atoms free to take any place on either face, so a fast crack may need more. The leads' atoms only relax after each such move, though that can rebuild a face. None comes from or goes to the bulk on parting, so the faces keep any vacancies of the join. The potentials relaxed 994 partings, and r²SCAN their best 6. Those came from two independent searches, whose works agreed within 0.01 J/m². They tried other places for the foreign atoms only in cuts that ran among them or within about a plane of the nearest, though then from any depth, and only relaxed the other cuts. Each half keeps the stack's plane lattice, and was shaken and relaxed by r²SCAN, with no other search for reconstructions. The energies are single points with 28 k-points and 0.15 eV of smearing, extrapolated to none, each with a search for lower electronic states, which tries other magnetic orders in r²SCAN only. PBEsol and RPBE use r²SCAN's structures, scaled evenly to their own mean volume of the two leads."}, "checks_and_errors": {"resistance": "This method missed its lab check. On sharp joins of 27 pairs of elemental metals, the main method differed from the resistances measured in cold, mostly sputtered multilayers by a factor of 1.8 on average, with 16 too high, and several off by over threefold. A magnet counted by a quarter of the sum of its two spins' resistances. Without the 4 pairs that mix most in those samples the mean factor was 1.6. Where two pairs' measurements differ by over 75%, it ordered them rightly 83% of the time. Through a layer of h-BN it was many orders of magnitude under the one measurement, whose transferred sheet may not have been in clean contact. We found no usable measurement for a conducting liner, a residue or a compound's join. As a second code, SIESTA with TBtrans repeated 88 of our smaller junctions in PBEsol, on the same structures and by the same formula. Of those, 53 had a liner or residue, and 81 were drawn at random. It gave no result on 2 more. It hadn't finished 2 more. Our DFT code's whole resistance differed from SIESTA's by a median 1.9%, and by at most 17%.", "adhesion": "Works of adhesion missed our lab check, on 12 similar pairs, nearly all with Cu. Clean cells at 0 K differed from the measurements, most of which were made hot, by 99% of their size on average (10 too high).", "our_tests_of_these_stacks": "In 12 stacks, longer leads with refined k-points moved the resistance by under 4%, but by 9% through graphene. In eight, denser k-points moved the work by under 1%. The structure is far less sure. Nearly tied forms have differed twofold in resistance. In ten such joins a repeat of 1.6 to 2 times the area, with nearly the same amount, changed the resistance by a median 11% and by up to 33%. It changed the work by a median 11% and by up to 43%, except that the weakest join's doubled. Those changes include any misses of the searches. In 12 drawn at random, a search of twice the effort from another seed ended over 0.01 J/m² lower twice and higher twice, by up to 0.09 J/m² (about 4% of a typical work). ", "limits": "A join with foreign atoms is in the lowest form that was found with the conductors' faces free to rearrange, and not as a process would leave it. Leads of one conductor are aligned or twinned, so their clean join has no ordinary grain boundary and little or no resistance, whereas two conductors' has its own. The repeat is too small for wide islands. Semilocal functionals can make an oxide or a halide conduct too well."}, "layers_in_r²SCAN": {"lower MoSi2": {"crystal": "C11b", "surface_cells": 4, "principal_strains_in_the_plane_percent": [0.0, 0.0], "strain_along_the_normal_percent": 0.0}, "O": {"atoms": {"O": 5}, "atoms_per_nm2": 7.1, "range_of_their_heights_A": 2.29}, "upper MoSi2": {"crystal": "C11b", "surface_cells": 4, "principal_strains_in_the_plane_percent": [0.0, 0.0], "strain_along_the_normal_percent": 0.0, "least_angle_between_its_closest_rows_and_those_of_the_crystal_below_deg": 0}, "the_conductor's_atoms_at_the_join_beyond_two_perfect_faces": 9}, "resistance": {"by_method": {"r²SCAN": {"specific_resistance_fOhm_m2": 16.6, "conductance_per_fOhm_m2": 0.03925, "perfect_crystal's_ballistic_conductance_per_fOhm_m2": 0.113, "percent_of_channels_reflected": 65.3, "program's_estimate_of_the_k_sum's_error_in_the_conductance_percent": 1.0}, "PBEsol": {"specific_resistance_fOhm_m2": 14.4, "conductance_per_fOhm_m2": 0.04415, "perfect_crystal's_ballistic_conductance_per_fOhm_m2": 0.121, "percent_of_channels_reflected": 63.6, "program's_estimate_of_the_k_sum's_error_in_the_conductance_percent": 0.9}, "LAK": {"specific_resistance_fOhm_m2": 20.0, "conductance_per_fOhm_m2": 0.03377, "perfect_crystal's_ballistic_conductance_per_fOhm_m2": 0.104, "percent_of_channels_reflected": 67.6, "program's_estimate_of_the_k_sum's_error_in_the_conductance_percent": 0.8}}, "range_across_methods_as_percent_of_their_mean": 33.0, "what_it_adds_to_a_via_of_10_by_10_nm_in_r²SCAN_ohm": 166}, "adhesion": {"the weakest cut": {"work_of_separation_J_m2": {"r²SCAN": 2.17, "PBEsol": 2.54, "RPBE": 1.65}, "O_atoms_on_each_half": {"lower": 5, "upper": 0}, "outer_layers_of_each_relaxed_half_ending_at_its_face": {"lower": "8 Si + 4 Mo / 1 O / 6 Si + 3 Mo / 4 O + 1 Si", "upper": "8 Si + 4 Mo / 7 Si + 4 Mo"}, "work_functions_of_the_parted_faces_in_r²SCAN_eV": {"lower half": 4.76, "upper half": 4.14}}}, "other_low_forms": [{"r²SCAN_energy_over_the_given_form_J_m2": 0.019, "the_conductor's_atoms_at_the_join_beyond_two_perfect_faces": -3, "r²SCAN_specific_resistance_fOhm_m2": 20.2, "doubts": ["Some of these results are doubtful; see the notes after them."], "notes_on_the_results": {"doubts": ["In r²SCAN: a crystal has few channels. "]}}], "with_copper_for_comparison": {"Cu(111) | about 7.5 O atoms per nm² | Cu(111)": {"specific_resistance_fOhm_m2": {"r²SCAN": 1.27, "PBEsol": 1.19, "LAK": 1.32}, "work_of_separation_J_m2": {"r²SCAN": 1.55, "PBEsol": 1.49, "RPBE": 0.67}}}, "bonds_and_charges_in_r²SCAN": {"O": {"its_atoms": {"O": {"atoms": 5, "mean_bader_charge_e": -1.7}}, "their_neighbours": {"O-O": {"shortest_A": 2.33}, "O-Si": {"shortest_A": 1.59, "within_2.12_A": {"for_each_atom": 2.2, "mean_A": 1.72}}, "O-Mo": {"shortest_A": 2.11, "within_2.53_A": {"for_each_atom": 1.0, "mean_A": 2.2}}}, "the_leads'_atoms_within_its_range_of_heights": {"Si": {"atoms": 7, "mean_bader_charge_e": 0.75}, "Mo": {"atoms": 3, "mean_bader_charge_e": 0.2}}, "the_leads'_atoms_that_it_touches_beyond_that_range": {"Si": {"atoms": 3, "mean_bader_charge_e": 0.48}, "Mo": {"atoms": 4, "mean_bader_charge_e": 0.29}}}, "the leads' deeper relaxed planes": {"lower MoSi2": {"Si": {"atoms": 14, "mean_bader_charge_e": -0.08}, "Mo": {"atoms": 7, "mean_bader_charge_e": 0.16}}, "upper MoSi2": {"Mo": {"atoms": 8, "mean_bader_charge_e": 0.16}, "Si": {"atoms": 16, "mean_bader_charge_e": -0.08}}}, "net_bader_charge_e_per_nm2": {"O": -12.0}}, "notes": ["From the bottom up, the repeat's layers of atoms around the O are 8 Si + 4 Mo / 8 Si + 4 Mo / 1 O / 7 Si + 4 O + 3 Mo (over 1.6 Å) / 7 Si + 4 Mo / 8 Si + 4 Mo, with 2.3, 1.2, 1.3, 2.2 and 2.2 Å between their mean heights. The plane there that the fewest bonds between the leads' atoms cross has 56% as many as in the lower crystal, counting a bond as fading from 2.68 to 3.0 Å.", "In r²SCAN, PBEsol and LAK: a crystal has few channels. ", "r²SCAN found moments of up to 0.5 μB in the lower half, counting the slab's far faces. The other methods' single points lost them, so those moments may be an artefact of r²SCAN."], "structure": {"about": "The relaxed slab. Its first 24 atoms and its next 24 are perfect crystal, which the lower and the upper lead continue.", "cell_A": [[9.0348, 0.0, 0.0], [4.4962, 7.8366, 0.0], [0.0, 0.0, 36.0]], "atoms_A": [["Si", 2.268, 1.314, 8.764], ["Si", 9.034, 5.232, 8.764], ["Si", 6.786, 1.314, 8.764], ["Si", 4.517, 5.232, 8.764], ["Si", 9.014, 2.604, 8.764], ["Si", 6.745, 6.523, 8.764], ["Si", 4.497, 2.604, 8.764], ["Si", 11.262, 6.523, 8.764], ["Mo", 0.0, 0.0, 8.764], ["Mo", 6.765, 3.918, 8.764], ["Mo", 4.517, 0.0, 8.764], ["Mo", 2.248, 3.918, 8.764], ["Si", 10.169, 3.273, 6.5], ["Si", 7.899, 7.191, 6.5], ["Si", 5.651, 3.273, 6.5], ["Si", 12.417, 7.191, 6.5], ["Si", 7.88, 4.564, 6.5], ["Si", 1.114, 0.645, 6.5], ["Si", 3.362, 4.564, 6.5], ["Si", 5.632, 0.645, 6.5], ["Mo", 7.9, 1.959, 6.5], ["Mo", 5.631, 5.877, 6.5], ["Mo", 3.383, 1.959, 6.5], ["Mo", 10.148, 5.877, 6.5], ["Mo", 9.009, 0.257, 27.029], ["Mo", 6.74, 4.175, 27.029], ["Mo", 4.492, 0.257, 27.029], ["Mo", 11.258, 4.175, 27.029], ["Si", 4.491, 5.489, 27.029], ["Si", 6.761, 1.571, 27.029], ["Si", 9.009, 5.489, 27.029], ["Si", 2.243, 1.571, 27.029], ["Si", 11.237, 6.78, 27.029], ["Si", 4.472, 2.861, 27.029], ["Si", 6.72, 6.78, 27.029], ["Si", 8.989, 2.861, 27.029], ["Mo", 7.875, 2.216, 29.293], ["Mo", 5.605, 6.134, 29.293], ["Mo", 3.357, 2.216, 29.293], ["Mo", 10.123, 6.134, 29.293], ["Si", 12.391, 7.448, 29.293], ["Si", 5.626, 3.53, 29.293], ["Si", 7.874, 7.448, 29.293], ["Si", 10.143, 3.53, 29.293], ["Si", 5.606, 0.902, 29.293], ["Si", 3.337, 4.821, 29.293], ["Si", 1.089, 0.902, 29.293], ["Si", 7.854, 4.821, 29.293], ["Si", 3.24, 4.819, 15.653], ["Si", 8.072, 4.573, 15.623], ["Si", 5.886, 3.45, 15.649], ["Si", 4.456, 5.483, 17.943], ["Si", 9.006, 5.484, 17.89], ["Si", 6.658, 6.661, 17.971], ["Si", 2.203, 1.982, 16.098], ["Si", 12.549, 7.324, 15.554], ["Mo", 7.895, 2.028, 15.564], ["Mo", 5.618, 5.854, 15.606], ["Mo", 6.75, 4.076, 17.96], ["Mo", 10.138, 6.102, 15.636], ["Si", 9.061, 5.222, 13.357], ["Si", 2.302, 1.125, 13.172], ["Si", 4.51, 5.19, 13.349], ["Si", 6.8, 1.319, 13.323], ["Si", 6.703, 6.518, 13.318], ["Si", 8.954, 2.63, 13.28], ["Si", 11.295, 6.524, 13.326], ["Si", 4.576, 2.564, 13.368], ["Mo", 6.78, 3.953, 13.266], ["Mo", -0.008, -0.005, 13.207], ["Mo", 11.296, 3.973, 13.277], ["Mo", 9.036, 7.787, 13.194], ["Si", 7.891, 7.172, 11.023], ["Si", 10.167, 3.269, 11.052], ["Si", 12.414, 7.186, 11.054], ["Si", 5.646, 3.281, 11.042], ["Si", 1.092, 0.657, 10.993], ["Si", 7.889, 4.574, 11.05], ["Si", 5.648, 0.649, 11.02], ["Si", 3.367, 4.561, 11.077], ["Mo", 5.629, 5.873, 10.997], ["Mo", 7.892, 1.969, 10.994], ["Mo", 10.152, 5.868, 11.009], ["Mo", 3.374, 1.958, 11.013], ["Mo", 7.886, 2.222, 20.237], ["Mo", 5.608, 6.111, 20.265], ["Mo", 3.371, 2.228, 20.306], ["Mo", 10.078, 6.179, 20.276], ["Si", 12.401, 7.465, 20.191], ["Si", 5.648, 3.53, 20.294], ["Si", 7.839, 7.48, 20.17], ["Si", 10.18, 3.511, 20.266], ["Si", 5.61, 0.902, 20.197], ["Si", 3.334, 4.87, 20.281], ["Si", 1.117, 0.897, 20.128], ["Si", 7.868, 4.835, 20.221], ["Mo", 6.748, 4.172, 22.525], ["Mo", 9.011, 0.257, 22.507], ["Mo", 11.257, 4.181, 22.534], ["Mo", 4.49, 0.262, 22.519], ["Si", 6.76, 1.564, 22.493], ["Si", 4.49, 5.492, 22.513], ["Si", 2.231, 1.56, 22.505], ["Si", 9.001, 5.494, 22.497], ["Si", 4.47, 2.859, 22.497], ["Si", 11.235, 6.788, 22.482], ["Si", 8.993, 2.859, 22.483], ["Si", 6.728, 6.786, 22.474], ["Mo", 5.607, 6.135, 24.78], ["Mo", 7.874, 2.215, 24.779], ["Mo", 10.122, 6.135, 24.778], ["Mo", 3.355, 2.217, 24.78], ["Si", 5.623, 3.527, 24.759], ["Si", 12.389, 7.447, 24.751], ["Si", 10.136, 3.526, 24.764], ["Si", 7.869, 7.446, 24.756], ["Si", 3.341, 4.825, 24.768], ["Si", 5.608, 0.904, 24.757], ["Si", 7.86, 4.824, 24.762], ["Si", 1.09, 0.902, 24.756], ["O", 9.773, 1.924, 16.811], ["O", 3.045, 3.258, 16.567], ["Si", 7.86, 7.13, 15.403], ["Si", 5.706, 0.788, 15.539], ["Mo", 4.545, 0.217, 17.97], ["Mo", 8.962, 0.163, 17.943], ["Si", 6.737, 1.525, 17.866], ["O", 3.062, 0.683, 16.404], ["O", 4.695, 2.295, 15.224], ["Si", 11.242, 6.804, 17.964], ["O", 2.12, 2.173, 14.526], ["Mo", 11.25, 4.347, 18.172], ["Si", 4.511, 2.845, 18.225], ["Si", 9.065, 3.013, 18.125]]}, "run_times": ["r²SCAN relaxation of a bulk crystal, in our DFT code (3 atoms): 22 s on 16 vCPUs (AMD EPYC).", "r²SCAN relaxation of the bulk crystals on their common plane lattice, in our DFT code (3 atoms): 32 s on 16 vCPUs (AMD EPYC).", "search for the stack's forms with the learned potentials PET-MAD-XS and PET-MAD, 7 runs (119 to 131 atoms): 1,420 to 6,600 s each on 16 vCPUs (AMD EPYC, Intel Xeon).", "r²SCAN relaxation of the stack, in our DFT code, 11 runs (119 to 131 atoms): 18 to 39 s each on one H200.", "r²SCAN single point of a strained bulk crystal, in our DFT code (3 atoms): 44 s on 16 vCPUs (AMD EPYC).", "r²SCAN relaxation of the stack, in our DFT code, 2 runs (122 to 134 atoms): 31 to 37 s each on one H100.", "r²SCAN single point, in our DFT code (134 atoms): 57 s on one H100.", "r²SCAN single point, in our DFT code, 4 runs (63 to 122 atoms): 20 to 48 s each on one H200.", "search for the weakest cut with the learned potentials PET-MAD-XS and PET-MAD, 2 runs (134 atoms): 806 to 909 s each on 16 vCPUs (AMD EPYC).", "r²SCAN relaxation of one of the parted halves, in our DFT code, 13 runs (48 to 86 atoms): 10 to 14 s each on one H200.", "PBEsol relaxation of a bulk crystal, in our DFT code (3 atoms): 27 s on 16 vCPUs (AMD EPYC).", "PBEsol single point, in our DFT code, 3 runs (63 to 134 atoms): 15 to 26 s each on one H200.", "RPBE relaxation of a bulk crystal, in our DFT code (3 atoms): 27 s on 16 vCPUs (AMD EPYC).", "RPBE single point, in our DFT code, 3 runs (63 to 134 atoms): 20 to 28 s each on one H200.", "r²SCAN transmission in our DFT code, 4 runs (242 to 254 atoms): 89 to 474 s each on one H200.", "PBEsol transmission in our DFT code, 2 runs (254 atoms): 87 to 390 s each on one H200.", "LAK transmission in our DFT code, 2 runs (254 atoms): 119 to 738 s each on one H100."]}